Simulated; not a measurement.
{"formula": "V6MnFe5", "space_group": "Immm", "property": "magnetic ground state among collinear orders", "method": {"name": "r²SCAN", "program": "dft", "known_error": "On metals of V to Ni other than oxides and halides in our tests, it told rightly whether a magnet has a net moment or is an antiferromagnet in 82 of 96, made strong magnets' net moments 14% too large on average, and gave moments to 13 of 22 that have no magnetic order. Its competing phases and elements may have used any of our builds. Put on one zero, their energies agreed within 0.13 meV per atom in nine of ten, but about one magnetic run in fifty ended in another state."}, "notes": ["The moments are spins alone, and a site's is that within a sphere whose radius is about 0.4 of its atom's shortest bond.", "A label such as V1 counts that element's sites, in the structure's order.", "The polarisation is averaged over about 0.1 eV.", "Moments that are too large can reverse the polarisation's sign, as they do in iron.", "r²SCAN puts the magnetic metals Cr, Fe and Co too low in energy beside many of their compounds, so one that has been made can seem unstable, most of all where that element is among its competing phases.", "In our tests r²SCAN made most magnetic metals' net moments too large, a few by over half. A weak moment can be several times too large, and even a large one may not be real.", "r²SCAN's large moments on V made several metals' volumes over 5% too large in our tests."], "caution": "Some of these results are doubtful; see the notes after them.", "values": {"magnetic_order": "ferrimagnetic", "kind_of_order_is_decided_in_this_method": true, "net_moment_μB_per_formula_unit": 4.19, "magnetisation_T": 0.32, "site_moments_μB": {"V1": -1.59, "V2": -1.52, "Mn": 2.82, "Fe1": 2.6, "Fe2": 2.61, "Fe3": 2.56}, "spin_polarisation_at_fermi_level_percent": 38, "list_of_orders": [{"order": "the ground state's order (spins opposed in all of the Fe1–V1 pairs at 2.55 Å, all of the Fe3–V1 pairs at 2.55 Å, all of the Fe3–V2 pairs at 2.55 Å, all of the Fe2–V1 pairs at 2.56 Å and none of the Fe2–Fe3 pairs at 5.12 Å)", "energy_meV_per_magnetic_atom": 0}, {"order": "spins opposed in all of the Fe1–V1 pairs at 2.55 Å, all of the Fe3–V1 pairs at 2.55 Å, all of the Fe3–V2 pairs at 2.55 Å, half of the Fe2–V1 pairs at 2.56 Å and half of the Fe2–Fe3 pairs at 5.12 Å", "energy_meV_per_magnetic_atom": 56}, {"order": "spins opposed in none of the Fe1–V1 pairs at 2.55 Å, all of the Fe3–V1 pairs at 2.55 Å, all of the Fe3–V2 pairs at 2.55 Å, all of the Fe2–V1 pairs at 2.56 Å and none of the Fe2–Fe3 pairs at 5.12 Å", "energy_meV_per_magnetic_atom": 59}]}, "structure": {"cell": {"a": 4.178, "b": 5.909, "c": 12.533}, "sites": [["V", "4g", 0, 0.2516, 0], ["V", "8l", 0, 0.2492, 0.3326], ["Mn", "2b", 0, 0.5, 0.5], ["Fe", "2c", 0.5, 0.5, 0], ["Fe", "4i", 0, 0, 0.166], ["Fe", "4j", 0.5, 0, 0.3332]], "relaxed_in": "r²SCAN", "starting_structure": "a calculated one from the Alexandria database"}, "ground_state": {"method": "r²SCAN", "program": "dft", "energy_above_hull_meV_per_atom": 43}, "notes_on_the_results": {"notes": ["By their coarse meshes of k-points, the list's energies can be several meV off.", "Spins are opposed in all of the Fe1–V1 pairs at 2.55 Å and in all of the Fe3–V1 pairs at 2.55 Å.", "This is the lowest state found from 63 collinear starts. The list's distances and energies, per V or Mn or Fe atom, are from rougher runs with fewer k-points, on the structure relaxed from parallel spins. Some spins of a parallel start turned over by themselves, so there is no relaxed parallel state to compare with. The list leaves out further states, from +80 up."]}}